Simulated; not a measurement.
{"formula": "Mo2FeGaN", "space_group": "P4/mmm", "property": "optical response and colour of a metal", "method": {"name": "r²SCAN", "program": "dft", "known_error": "In our tests on 21 metals, its reflectance near 633 nm missed the measured one by 4 percentage points in the median, but by 19 to 28 in copper, TiN and AuAl₂, and in an earlier test by 38 in VN."}, "notes": ["The spectrum is that of independent particles, without local fields or spin–orbit coupling. The free electrons' damping isn't calculated, but taken as 0.1 eV. The transitions between bands are smeared by 0.1 eV, and their lifetimes, which would smooth peaks and dips, are left out.", "A reflectance is a flat surface's at normal incidence, and the colour is that of its mirror reflection in daylight. They and ε are means over polarisations. The film is free-standing and has that mean ε, and the sunlight is AM1.5G. The sphere is far smaller than the wavelength, and a value for a range is a mean over photon energy. The dip is the lowest clear local minimum from 390 to 750 nm, and its place is only rough.", "These are the figures of the magnetic order that is given, and can change much with that order. The plasma energy and colour can be far off if the moments are false.", "The lowest plasmon is taken as the first energy at which ε₁ rises through zero with an ε₂ under 2, or under 5 if that zero is sharp. The strongest peak of energy loss can lie far higher. Over 8 eV ε₁ often grazes zero, so the plasmon can be many eV wide, and another zero could have counted. Its energy hasn't been tested against measurement.", "The remaining notes are on the crystal's structure and ground state.", "r²SCAN can give a metal moments that are too large, or that the real one lacks, and can choose the wrong order."], "caution": "The crystal's structure or ground state is in some doubt; see the notes after the results.", "structure": {"cell": {"a": 4.104, "c": 3.768}, "sites": [["Mo", "2e", 0, 0.5, 0.5], ["Fe", "1a", 0, 0, 0], ["Ga", "1c", 0.5, 0.5, 0], ["N", "1b", 0, 0, 0.5]], "relaxed_in": "r²SCAN", "starting_structure": "a calculated one from the Alexandria database"}, "values": {"unscreened_plasma_energy_of_free_electrons_eV": 4.56, "least_unscreened_plasma_energy_over_polarisations_eV": 3.26, "polarisation_of_plasmon_and_onset": "across c", "lowest_plasmon_eV": 14.68, "interband_onset_eV": null, "reflectance_percent": {"450 nm": 53, "550 nm": 61, "633 nm": 57, "650 nm": 57}, "permittivity_at_633_nm": {"ε1": 3.8, "ε2": 28}, "dip_in_reflectance": {"wavelength_nm": 670, "reflectance_percent": 56}, "interband_ε2": {"0.5 eV": 76, "0.75 eV": 46, "1 eV": 29, "1.25 eV": 26, "1.5 eV": 29, "2 eV": 28, "3 eV": 16, "5 eV": 11}, "colour_CIELAB": {"L*": 81, "a*": -2, "b*": 6, "C*": 6}, "sunlight_absorbed_by_an_opaque_piece_percent": 40, "daylight_through_a_10_nm_film_percent": 17, "width_of_hyperbolic_range_eV": 0.0, "absorption_of_a_small_sphere_in_water_um2_per_um3": {"400 to 700 nm": 13, "700 to 1350 nm": 4.4}, "mean_interband_ε2_from_800_to_2500_nm": 37}, "ground_state": {"method": "r²SCAN", "program": "dft", "energy_above_hull_meV_per_atom": 171, "magnetic_order": "ferromagnetic", "kind_of_order_is_decided_in_this_method": false}, "notes_on_the_results": {"notes": ["The free electrons' plasma energy is 4.56 eV (5.1 across c and 3.3 along c). The plasmon is given for light polarised across c, where the crystal conducts best. That polarisation's ε₁ first rises through zero at 1.83 eV, but with an ε₂ of 23 that is too damped to count as a plasmon. The lowest zero that is sharp, or has little loss, is the plasmon at 14.68 eV.", "For light polarised across c, the ε₂ of the transitions between bands is already over 1 at 0.3 eV, the lowest energy that is looked at, so no onset is given. A clear window, in which it stays under 1 just above the plasmon, is looked for only where the plasmon lies under 5 eV.", "The absorption of a small sphere of it in water has no strong, clear peak between 0.5 and 5 eV, but rises to 45 μm² per μm³ by 5 eV. The sphere's plasmon needs ε₁ near −3.5 and a small ε₂.", "From 0.68 eV to 1.82 eV, ε₁ is negative for one polarisation and positive for another, and that is the widest of several such stretches. But to count as hyperbolic it has to be larger in size than ε₂ in both, and no such range is 0.05 eV wide. Within that stretch it comes nearest at 1.03 eV, where ε is −20 + 34i across c and 13 + 22i along c.", "The remaining notes are on the crystal's structure and ground state.", "The magnetic order is undecided, since the lowest states are too close to rank with confidence."]}, "run_times": {"this_property": ["r²SCAN single point with independent-particle optics (5 atoms, 1,792 k-points, 448-point k-mesh for the optics, 69 bands, k·p interpolation between the k-points, spin-polarised): 2.0 min on 4 vCPUs (Intel Xeon)."]}}